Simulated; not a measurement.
{"formula": "GdLuO3", "space_group": "Pnma", "property": "Bader charges", "method": {"name": "r²SCAN, with Bader's analysis of the density", "program": "our DFT code", "known_error": "In our tests on over 100 crystals, our DFT code's and VASP's mean charges of an element differed by 0.01 e in the median, and by about 0.3 e at most, in perchlorates, where our DFT code's match a calculation with all the electrons."}, "notes": ["A Bader charge is not an oxidation state: in a salt it's usually smaller, and in an alloy it also counts how the atoms share the space.", "Our own script averages the atoms' charges, and gives any maximum of the density on a bond between two like atoms of a non-metal or metalloid to those atoms.", "The remaining notes are on the crystal's structure and ground state.", "The gap in r²SCAN is typically 20 to 30% too narrow, by our tests.", "r²SCAN can choose the wrong magnetic order, or give one to a crystal that really has none."], "caution": "The crystal's structure or ground state is in some doubt; see the notes after the results.", "structure": {"cell": {"a": 5.905, "b": 8.263, "c": 5.632}, "sites": [["Gd", "4c", 0.0563, 0.25, 0.4805], ["Lu", "4a", 0, 0, 0], ["O", "4c", 0.4319, 0.25, 0.6406], ["O", "8d", 0.191, 0.5742, 0.6874]], "relaxed_in": "r²SCAN", "starting_structure": "a calculated one from the Materials Project"}, "values": {"mean_charges_e": {"Gd": 2.12, "Lu": 2.16, "O": -1.43}, "mean_basin_volumes_Å3": {"Gd": 14.9, "Lu": 11.5, "O": 14.1}}, "ground_state": {"method": "r²SCAN", "program": "our DFT code", "energy_above_hull_meV_per_atom": 46, "magnetic_order": "antiferromagnetic"}, "notes_on_the_results": {"notes": ["The remaining notes are on the crystal's structure and ground state.", "Another structure of this formula, one built by analogy with a form of GdErO₃, in space group C2, lies 35 meV per atom below the crystal."]}, "run_times": {"this_property": ["Our DFT code, r²SCAN single point with Bader charges (20 atoms, 150 k-points, spin-polarised): 70 s on 16 vCPUs (AMD EPYC)."]}}